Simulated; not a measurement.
{"formula": "Cr2Rh5Ir", "space_group": "Pbam", "property": "magnetic ground state among collinear orders", "method": {"name": "r²SCAN", "program": "dft", "known_error": "On metals of V to Ni other than oxides and halides in our tests, it told rightly whether a magnet has a net moment or is an antiferromagnet in 82 of 96, made strong magnets' net moments 14% too large on average, and gave moments to 13 of 22 that have no magnetic order. Its competing phases and elements may have used any of our builds. Put on one zero, their energies agreed within 0.13 meV per atom in nine of ten, but about one magnetic run in fifty ended in another state."}, "notes": ["The moments are spins alone, and a site's is that within a sphere whose radius is about 0.4 of its atom's shortest bond.", "The values with spin–orbit coupling rest on a further run, with no atom moved and the spins started along c. All the others leave it out.", "r²SCAN puts the magnetic metals Cr, Fe and Co too low in energy beside many of their compounds, so one that has been made can seem unstable, most of all where that element is among its competing phases.", "Plain r²SCAN's moments in the antiferromagnetic metals that we tested were about right where the measured ones are large, but 1 to 2 μB too high where those are about 2 μB or less. Plain r²SCAN also gives moments, small or large, to many metals that have no magnetic order."], "caution": "Some of these results are doubtful; see the notes after them.", "structure": {"cell": {"a": 5.361, "b": 10.727, "c": 3.791}, "sites": [["Cr", "4g", 0.2491, 0.3752, 0], ["Rh", "2b", 0, 0, 0.5], ["Rh", "4g", 0.2503, 0.1243, 0], ["Rh", "4h", -0.0014, 0.7487, 0.5], ["Ir", "2d", 0, 0.5, 0.5]], "relaxed_in": "r²SCAN", "starting_structure": "a calculated one from the Alexandria database"}, "values": {"magnetic_order": "antiferromagnetic", "kind_of_order_is_decided_in_this_method": true, "net_moment_μB_per_formula_unit": 0.0, "site_moments_μB": {"Cr": [2.78, -2.78]}, "with_spin_orbit": {"sizes_of_spin_moments_μB": {"Cr": 2.78}}, "without_it_on_the_same_k_points": {"sizes_of_spin_moments_μB": {"Cr": 2.78}}, "list_of_orders": [{"order": "the ground state's order (spins opposed in all of the Cr–Cr pairs at 3.79 Å, none at 5.34 Å and none at 5.36 Å)", "energy_meV_per_magnetic_atom": -24}, {"order": "parallel spins", "energy_meV_per_magnetic_atom": 0}, {"order": "spins opposed in 2/3 of the Cr–Cr pairs at 3.79 Å, none at 5.34 Å and 3/5 at 5.36 Å", "energy_meV_per_magnetic_atom": 82}, {"order": "spins opposed in 1/3 of the Cr–Cr pairs at 3.79 Å, half at 5.34 Å and 2/5 at 5.36 Å", "energy_meV_per_magnetic_atom": 85}]}, "ground_state": {"method": "r²SCAN", "program": "dft", "energy_above_hull_meV_per_atom": 1}, "notes_on_the_results": {"notes": ["By their coarse meshes of k-points, the list's energies can be several meV off.", "Spins are opposed in all of the Cr–Cr pairs at 3.79 Å and in none at 5.36 Å.", "This is the lowest state found from 15 collinear starts. The list's distances and energies, per Cr, are from rougher runs with fewer k-points, on the structure relaxed from parallel spins. With the two compared states relaxed and with the full k-points, this state lies 23 meV per Cr below parallel spins. The list leaves out further states, from +88 up."]}}